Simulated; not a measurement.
{"formula": "ZnCoSnF6", "space_group": "P312", "property": "phonon spectrum", "method": {"name": "harmonic phonons by finite displacements in r²SCAN+U", "program": "Our DFT code for the forces and phonopy 4.13 for the interpolation, with our own scripts for the force constants and sums", "known_error": "In our tests of r²SCAN, 11 of 136 crystals with a measured structure had an imaginary mode, and in 7 crystals whose lowest mode was at 20i to 73i cm⁻¹, VASP's lay within 9 cm⁻¹ of it."}, "notes": ["The force constants are from frozen waves at 6 distinct wavevectors, on a superlattice that is at least 10 Å across.", "Its magnetic state has less symmetry than its space group, as has any distortion that comes with it, which can split modes, and where it makes two kinds of one named point, the softer is listed.", "The LO–TO splitting is from Born charges and ε∞ found by perturbation theory in our DFT code with PBEsol+U, on the crystal as relaxed in PBEsol+U, with a U of 3.32 eV on Co, so the longitudinal modes and the highest frequency are less sure than the rest.", "The optical frequencies at Γ are without the shift of the longitudinal modes.", "The zone's boundary is listed only where a wave doubles the cell.", "The dispersion's lines are in the reciprocal axes of the conventional cell, and run from Γ up to the wave that doubles the primitive cell. A point with * is interpolated, which is least sure for the lowest branches, and can make a real mode imaginary. At ζ = 0 the longitudinal modes have their shift for that direction. The moments make some equivalent directions unlike. Each line is only one of those, and its indices don't say which.", "A negative frequency is an imaginary one.", "The values leave out spin–orbit coupling.", "The remaining notes are on the crystal's structure and ground state.", "In our tests on five chlorides and bromides, the gap in r²SCAN with a U was up to 1.5 eV too narrow. We have tested no fluoride, whose gap may be several eV too narrow.", "r²SCAN+U can choose the wrong magnetic order, or give one to a crystal that really has none."], "caution": "Some of these results are doubtful; see the notes after them.", "structure": {"cell": {"a": 5.366, "c": 5.081}, "sites": [["Zn", "1a", 0, 0, 0], ["Co", "1c", "1/3", "2/3", 0], ["Sn", "1f", "2/3", "1/3", 0.5], ["F", "6l", 0.0252, 0.3317, 0.7851]], "relaxed_in": "r²SCAN+U (U = 2.3 eV on Co)", "starting_structure": "a calculated one from the Alexandria database"}, "values": {"has_imaginary_modes": true, "most_imaginary_frequency_cm-1": -29, "most_imaginary_at": "L", "highest_frequency_cm-1": 446, "optical_frequencies_at_gamma_cm-1": [81, 89, 89, 106, 118, 123, 123, 156, 156, 192, 192, 204, 233, 233, 257, 257, 280, 330, 330, 338, 383, 383, 402, 438], "highest_longitudinal_frequency_at_gamma_cm-1": 446, "frequencies_at_zone_boundary_cm-1": {"L": [-29, 58, 74, 76, 77, 80, 92, 127, 127, 141, 157, 164, 181, 202, 229, 242, 253, 257, 294, 320, 330, 333, 349, 358, 409, 420, 424], "M": [25, 47, 72, 80, 87, 91, 102, 131, 145, 153, 172, 181, 187, 210, 210, 236, 246, 259, 306, 315, 316, 337, 340, 353, 418, 428, 441], "A": [76, 76, 78, 78, 88, 102, 102, 119, 137, 157, 185, 185, 205, 223, 223, 242, 242, 280, 280, 326, 326, 339, 345, 345, 398, 429, 444]}, "dispersion_cm-1": {"(ζ, 0, 0)": {"ζ = 0": [0, 0, 0, 81, 89, 106, 118, 122, 123, 137, 156, 156, 192, 204, 231, 233, 234, 257, 259, 280, 330, 338, 381, 383, 402, 438, 446], "ζ = 1/4*": [13, 41, 74, 82, 85, 92, 104, 117, 128, 148, 174, 181, 190, 194, 211, 238, 246, 255, 278, 292, 325, 339, 368, 370, 408, 435, 444], "ζ = 1/2": [25, 47, 72, 80, 87, 91, 102, 131, 145, 153, 172, 181, 187, 210, 210, 236, 246, 259, 306, 315, 316, 337, 340, 353, 418, 428, 441]}, "(ζ, ζ, 0)": {"ζ = 0": [0, 0, 0, 81, 89, 106, 118, 122, 123, 137, 156, 156, 192, 204, 231, 233, 234, 257, 259, 280, 330, 338, 381, 383, 402, 438, 446], "ζ = 1/3*": [62, 66, 68, 75, 76, 88, 95, 143, 148, 171, 172, 189, 190, 194, 224, 239, 256, 270, 278, 298, 299, 331, 358, 361, 426, 427, 431], "ζ = 1/2": [25, 47, 72, 80, 87, 91, 102, 131, 145, 153, 172, 181, 187, 210, 210, 236, 246, 259, 306, 315, 316, 337, 340, 353, 418, 428, 441]}, "(0, 0, ζ)": {"ζ = 0": [0, 0, 0, 83, 89, 89, 110, 123, 123, 156, 156, 190, 192, 192, 204, 233, 233, 257, 257, 330, 330, 336, 383, 383, 402, 431, 438], "ζ = 1/4*": [41, 42, 60, 97, 97, 111, 112, 112, 115, 170, 173, 177, 198, 209, 217, 233, 238, 252, 265, 328, 333, 337, 365, 370, 400, 430, 441], "ζ = 1/2": [76, 76, 78, 78, 88, 102, 102, 119, 137, 157, 185, 185, 205, 223, 223, 242, 242, 280, 280, 326, 326, 339, 345, 345, 398, 429, 444]}}, "density_of_states": {"bin_width_cm-1": 25, "percent_of_modes": [1, 3, 7, 12, 6, 6, 7, 7, 6, 7, 6, 3, 5, 8, 4, 1, 5, 6], "percent_imaginary": "<0.1"}, "mean_frequency_cm-1": null, "zero_point_energy_meV_per_atom": null, "vibrational_entropy_J_per_K_mol_atoms": null, "isochoric_heat_capacity_J_per_K_mol_atoms": null}, "ground_state": {"method": "r²SCAN+U", "program": "our DFT code", "energy_above_hull_meV_per_atom": 56, "magnetic_order": "antiferromagnetic", "kind_of_order_is_decided_in_this_method": false}, "notes_on_the_results": {"notes": ["There are imaginary modes at 2 of the 6 wavevectors that were calculated. The lowest calculated mode is 29i cm⁻¹ at L. It has 44% of its kinetic energy on F, 20% on Zn, 19% on Co and 17% on Sn. F moves furthest. So the crystal would distort at 0 K, unless zero-point motion prevents it. Heat can make such a structure stable, which harmonic phonons can't show.", "The sums over the modes don't count as values, since they need every mode to be real. With every imaginary mode taken as a real one of the same size, the sums over the zone give a mean frequency of 217 cm⁻¹, a zero-point energy of 40.4 meV per atom, and at 298 K an entropy of 29.9 and a heat capacity of 22.3 J/(K·mol of atoms).", "The forces are those of its calculated antiferromagnetic order at 0 K.", "The remaining notes are on the crystal's structure and ground state.", "The magnetic order is undecided, since the lowest states are too close to rank with confidence.", "The gap depends on the order: in r²SCAN+U and on the same k-points, another state, with a net moment of 3.0 μB per formula unit, has a gap that is 0.09 eV narrower."]}, "run_times": {"this_property": ["Our DFT code, r²SCAN+U single point, 128 runs (spin-polarised): from 13 s (18 atoms, 64 k-points) to 91 s (36 atoms, 32 k-points) on 16 vCPUs, summing to 88 min.", "Our DFT code, PBEsol+U single point, 4 runs (18 atoms, spin-polarised): from 8 s (24 k-points, light settings) to 18 s (36 k-points) on 4 vCPUs (AMD EPYC), summing to 53 s.", "Our DFT code, PBEsol+U single point (18 atoms, 168 k-points, spin-polarised): 13 s on 16 vCPUs (AMD EPYC).", "Our DFT code, PBEsol+U search for the lowest filling of the orbitals, 2 runs (18 atoms, 12 k-points, spin-polarised, light settings): 6 to 80 s each on 4 vCPUs (AMD EPYC).", "Our DFT code, PBEsol+U relaxation (18 atoms, 36 k-points, spin-polarised, 6 steps): 16 s on 16 vCPUs (AMD EPYC).", "Our DFT code, PBEsol+U single point with band energies, 3 runs (18 atoms, 168 k-points, spin-polarised): from 14 s (bands at 10 k-points) to 33 s (bands at 109 k-points) on 16 vCPUs, summing to 67 s.", "Our DFT code, PBEsol+U DFPT permittivity and Born charges with their ground state (18 atoms, 75 k-points, 144-point k-mesh for the field's response in a reduced basis, spin-polarised): 4.1 min on 16 vCPUs (AMD EPYC).", "phonopy, phonon spectrum and thermal properties from given force constants (9 atoms): 6 s on 4 vCPUs (AMD EPYC).", "phonopy, phonon density of states from given force constants (9 atoms): 4 s on 4 vCPUs (AMD EPYC).", "phonopy, phonon dispersion from given force constants (9 atoms): 2 s on 4 vCPUs (AMD EPYC).", "Together these used 25 vCPU-hours."]}}